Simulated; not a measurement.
{"formula": "C6H5N3O2", "space_group": "P2_12_12_1", "property": "refractive index and optical absorption", "method": {"name": "r²SCAN+rVV10 by independent particles, moved to HSE06's gap, without excitons, local fields, phonons or spin–orbit coupling", "program": "dft", "known_error": "In our tests on three crystals of molecules or rare-gas atoms the refractive index was 6 to 9% too high, partly because their relaxed cells are denser than the measured ones."}, "notes": ["Local fields, which are strong in a molecule or a molecular ion, would lower the index most along its bonds, and can halve the birefringence, though they hardly changed a carbonate's.", "The onsets rest on HSE06's gap, which is too narrow in such crystals, and leave out excitons, which lower a real edge and so take back much of that error, or reverse it. In our two tests, that gap lay 0.3 and 0.4 eV above the measured edge of absorption.", "Coordinates of k are in the reciprocal axes of the conventional cell.", "The remaining notes are on the crystal's structure and ground state.", "In a crystal of molecules, the gap in r²SCAN+rVV10 was typically 35 to 45% narrower than by G₀W₀ in our tests."], "values": {"refractive_index_at_long_wavelengths": 2.02, "electronic_permittivity": 4.1, "refractive_index_at_589_nm": 2.3, "refractive_index_at_589_nm_by_polarisation": {"along a": 2.07, "along b": 2.73, "along c": 2.09}, "birefringence_at_long_wavelengths": 0.423, "birefringence_at_589_nm": 0.656, "abbe_number": 2.6, "onset_of_direct_absorption_at_1_per_μm_eV": 2.84, "onset_above_band_gap_eV": 0.24, "onset_of_direct_absorption_at_10_per_μm_eV": 2.84, "direct_absorption_at_589_nm_per_μm": 0, "efficiency_of_an_ideal_solar_cell_0.5_μm_thick_by_direct_absorption_percent": 3.6}, "structure": {"cell": {"a": 3.898, "b": 6.847, "c": 22.744}, "sites": [["C", "4a", 0.0556, 0.1421, 0.1792], ["C", "4a", 0.1726, 0.3907, 0.4461], ["C", "4a", 0.176, 0.8368, 0.1502], ["C", "4a", 0.1614, 0.4368, 0.9616], ["C", "4a", 0.2253, 0.9763, 0.1952], ["C", "4a", 0.2089, 0.3025, 0.9165], ["H", "4a", 0.0338, 0.2835, 0.1995], ["H", "4a", 0.0225, 0.4118, 1.0018], ["H", "4a", 0.1501, 0.251, 0.4671], ["H", "4a", 0.1225, 0.0436, 0.7342], ["H", "4a", 0.1142, 0.156, 0.9099], ["O", "4a", -0.0065, 0.9187, 0.819], ["O", "4a", 0.2898, 0.4382, 0.5971], ["N", "4a", -0.0288, 0.9218, 0.1074], ["N", "4a", 0.0984, 0.608, 0.3749], ["N", "4a", 0.2027, 0.3468, 0.6429]], "relaxed_in": "r²SCAN+rVV10", "starting_structure": "a measured one from the Crystallography Open Database"}, "ground_state": {"method": "r²SCAN+rVV10", "program": "dft", "energy_above_hull_meV_per_atom": 511, "magnetic_order": "none"}, "notes_on_the_results": {"notes": ["Every transition is moved up by 0.61 eV, which makes the least direct gap 2.84 eV, as in HSE06. The band gap in HSE06 is 2.61 eV, and without phonons nothing is absorbed between the two.", "The transition across r²SCAN+rVV10's least direct gap, at a point near k = (0.41, 0.2, 0), is weak: its Kane energy 2|p|²/m is 0.57 eV, as a mean over polarisations (0.35 along a, 1.1 along b and 0.20 along c). Several states lie at each end, and the Kane energy is summed over those at one end. The first transition at that point whose mean Kane energy is 1 eV or more lies 0.09 eV higher. But absorption is strong just above that gap, so the transition across the least direct gap doesn't describe the edge.", "Up to 10 eV, the mean ε₂, smoothed by 0.1 eV, has 8 peaks, of which the lowest in energy and the most prominent are 15 at 2.9 eV, 5.7 at 5.2 eV, 4.0 at 6.6 eV and 4.2 at 7.2 eV.", "The mean indices, the absorption, its onsets and the efficiency are from n and k averaged over the three principal polarisations, whose permittivities are the eigenvalues of the complex tensor. The electronic permittivity is the mean of those eigenvalues in the static limit, and so needn't be the mean index squared.", "Sunlight (AM1.5G) offers 5.0 mA/cm² above the band gap of 2.61 eV, of which a film 500 nm thick on a mirror, with no reflection at its front, absorbs 1.7 by direct transitions. With only the radiative loss of a perfect absorber with that gap, a film's efficiency would be 3.6%.", "At photon energies where a polarisation has a negative ε₁ and an ε₂ under 0.05, it reflects light and hardly absorbs it, so its k counts as zero in the absorption, the onsets and the efficiency. That holds for a uniform film, and for these smeared lines, which have no far tails. Lines with tails could absorb much of that light, and so could a film of very fine grains, unless all three ε₁ are negative. Counting that k would raise the efficiency from 3.6 to 5.5%.", "The remaining notes are on the crystal's structure and ground state.", "Its volume ends 5% smaller than in the measured structure from which it began. The calculation leaves out thermal and zero-point expansion."]}, "run_times": {"this_property": ["HSE06 single point with band energies (64 atoms, 18 k-points, bands at 7 k-points): 42 s on 32 vCPUs (AMD EPYC).", "r²SCAN+rVV10 single point with independent-particle optics (64 atoms, 30 k-points, 262 bands, k·p interpolation between the k-points): 95 s on 16 vCPUs (Intel Xeon).", "r²SCAN+rVV10 single point with independent-particle optics (64 atoms, 30 k-points, 1 k-point for the optics, 82 empty bands): 62 s on 16 vCPUs (Intel Xeon).", "Together these used 64 vCPU-minutes."]}}